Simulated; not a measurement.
{"formula": "Sc2Ti2O7", "space_group": "C2/m", "property": "electronic permittivity and Born charges", "method": {"name": "HSE06 perturbation theory, with the ions held, on the structure from r²SCAN", "program": "dft", "known_error": "In our tests of HSE06 on 19 crystals without moments, the electronic permittivity was typically 2% from the measured one, and at worst 35% too low."}, "notes": ["The indices and the reflectance, at normal incidence, hold well below the gap and above the vibrations, and the polarisability is by Clausius and Mossotti's relation. A single permittivity is a mean over directions, and the single index and the reflectance follow from the mean electronic permittivity. The principal indices are listed lowest first, and the birefringence is their spread.", "Tensors have x along a and y in the plane of a and b, and a Born tensor is that of the atom at its site's listed position, with a row for each direction of the field. An element's sites are numbered in the structure's order.", "The structure's stability wasn't tested in HSE06.", "The remaining notes are on the crystal's structure and ground state.", "In a wide-gap oxide of Ti, V, Nb, Ta, Mo or W, the gap in r²SCAN is typically 0 to 15% below the measured edge of absorption, by our tests."], "structure": {"cell": {"a": 6.365, "b": 8.891, "c": 5.171, "beta": 100.38}, "sites": [["Sc", "4g", 0, 0.3126, 0], ["Ti", "4i", 0.2541, 0, 0.395], ["O", "2c", 0, 0, 0.5], ["O", "4i", 0.4318, 0, 0.7314], ["O", "8j", 0.2288, 0.1724, 0.1996]], "relaxed_in": "r²SCAN", "starting_structure": "a calculated one from the Materials Project"}, "values": {"electronic_permittivity": 3.95, "refractive_index": 1.99, "principal_refractive_indices": [1.954, 1.964, 2.043], "birefringence": 0.089, "reflectance_below_the_gap": 0.109, "electronic_polarisability_Å3_per_formula_unit": 17.0, "electronic_permittivity_tensor": [[4.14, 0, -0.1], [0, 3.86, 0], [-0.1, 0, 3.85]], "born_charges_e": [{"site": "Sc", "mean": 3.96, "tensor": [[3.95, 0, 0.03], [0, 4.04, 0], [0.1, 0, 3.87]]}, {"site": "Ti", "mean": 4.83, "tensor": [[5.69, 0, -0.45], [0, 4.29, 0], [-0.49, 0, 4.5]]}, {"site": "O1", "mean": -2.79, "tensor": [[-5.93, 0, 1.55], [0, -0.91, 0], [1.86, 0, -1.53]]}, {"site": "O2", "mean": -2.52, "tensor": [[-2.38, 0, -0.81], [0, -1.9, 0], [-0.56, 0, -3.3]]}, {"site": "O3", "mean": -2.43, "tensor": [[-2.15, 0.18, 0.23], [0.38, -2.99, 1.5], [0.01, 1.49, -2.16]]}]}, "ground_state": {"method": "r²SCAN", "program": "dft", "energy_above_hull_meV_per_atom": 10, "magnetic_order": "none"}, "run_times": {"this_property": ["HSE06 single point (11 atoms, 24 k-points): 23 s on 16 vCPUs (AMD EPYC).", "HSE06 DFPT permittivity and Born charges with their ground state, 2 runs (11 atoms): 2.9 min (24 k-points) and 5.9 min (80 k-points) on 16 vCPUs (AMD EPYC).", "Together these used 2.4 vCPU-hours."]}}